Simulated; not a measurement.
{"formula": "La2RhPt3Sn4", "space_group": "P-4m2", "property": "orbital make-up of the electronic states", "method": {"name": "r²SCAN, with Löwdin's projections of the states", "program": "our DFT code", "known_error": "In our tests on 61 crystals, our DFT code and VASP agreed within 0.05 eV on a centre and 1 point on a share nine times in ten, but another choice of orbitals often changes a share by 10 to 60% of itself, and typically moves a centre by 0.1 eV, or by 0.3 for an early metal's d and 0.7 for a metal's p."}, "notes": ["Our DFT code projects the states on free atoms' orbitals, made orthogonal by Löwdin's method, and our own script averages over energy, so counts and shares are approximate.", "A shell's centre is the mean energy of the middle 80% of its filled states, over all its element's atoms, and its marks are the means around their 10% and 90% points. Its count includes its share of the bonds, so a formally empty shell has one too.", "Energies are from the Fermi level, and states are counted down to −12 eV, or −17 for La 5d, Sn 5s and Sn 5p. A shell may have gaps between its marks, so its centre is a mean and needn't be a level. Weight in a distant band can pull a mark far out, and the centre too.", "Densities of states are of both spins, and are converged to about 5%, except beside narrow peaks and in dips. Those at the Fermi level are averaged over about 0.1 eV, so beside a steep edge they take in its tail.", "The rest of the states lies in shells that aren't named, such as most elements' outer s, or in no orbital, as between the atoms. Most metals' empty p shells aren't projected on, so their neighbours' counts and shares take in part of that weight.", "The d shell of La is wide enough to take in part of the neighbours' states, so its weight in the filled states and at the Fermi level can be too high.", "The f shell of La is empty in the free atom, so its count is mixed in from other states, and its weight in the filled states and at the Fermi level depends much on the projection.", "These states are calculated without spin–orbit coupling, which would split Pt 5d and Sn 5p."], "structure": {"cell": {"a": 4.584, "c": 10.709}, "sites": [["La", "2g", 0, 0.5, 0.2454], ["Rh", "1a", 0, 0, 0], ["Pt", "1b", 0.5, 0.5, 0], ["Pt", "2g", 0, 0.5, 0.6304], ["Sn", "1c", 0.5, 0.5, 0.5], ["Sn", "1d", 0, 0, 0.5], ["Sn", "2g", 0, 0.5, 0.8755]], "relaxed_in": "r²SCAN", "starting_structure": "a calculated one from the Alexandria database"}, "values": {"filled_shells": {"La 5d": {"electrons_per_atom": 2.0, "centre_eV": -2.47, "lower_mark_eV": -7.1, "upper_mark_eV": -0.3}, "La 4f": {"electrons_per_atom": 0.2, "centre_eV": -1.87, "lower_mark_eV": -4.8, "upper_mark_eV": -0.3}, "Rh 4d": {"electrons_per_atom": 8.5, "centre_eV": -2.25, "lower_mark_eV": -3.9, "upper_mark_eV": -0.8}, "Pt 5d": {"electrons_per_atom": 9.0, "centre_eV": -3.71, "lower_mark_eV": -5.2, "upper_mark_eV": -2.1}, "Sn 5s": {"electrons_per_atom": 1.4, "centre_eV": -8.02, "lower_mark_eV": -9.9, "upper_mark_eV": -2.8}, "Sn 5p": {"electrons_per_atom": 2.7, "centre_eV": -3.41, "lower_mark_eV": -6.3, "upper_mark_eV": -0.7}}, "states_at_the_fermi_level_per_eV_per_atom": 0.56, "mean_states_per_eV_per_atom_in_ranges_from_the_fermi_level": {"−1.5 to 0 eV": 0.54, "−0.3 to 0 eV": 0.61, "0 to 0.3 eV": 0.6, "0 to 1.5 eV": 0.47}, "shares_at_the_fermi_level_percent": {"Sn 5p": 27, "La 5d": 26, "Rh 4d": 20, "Pt 5d": 15, "La 4f": 3, "Sn 5s": 2, "the rest": 7}, "states_at_the_fermi_level_per_eV_per_atom_of_its_element": {"La 5d": 0.72, "La 4f": 0.089, "Rh 4d": 1.1, "Pt 5d": 0.29, "Sn 5s": 0.03, "Sn 5p": 0.37}}, "ground_state": {"method": "r²SCAN", "program": "our DFT code", "energy_above_hull_meV_per_atom": 16, "magnetic_order": "none"}, "notes_on_the_results": {"notes": ["Within 1.5 eV of the Fermi level the density of states, per eV and atom and averaged over about 0.1 eV, is highest (0.66) at the lower end of that range. Within 1.5 eV of the Fermi level it is lowest (0.39) at +0.85 eV."]}, "run_times": {"this_property": ["Our DFT code, r²SCAN single point with density of states (10 atoms, 256 k-points, 1,176-point k-mesh for the density of states): 39 s on 16 vCPUs (AMD EPYC)."]}}